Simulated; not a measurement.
{"material": "amorphous SiO₂/largely crystalline HfO₂ with an oxide layer of Nb", "family": "dipole layers between amorphous silica and largely crystalline hafnia", "design": {"dopant": "Nb", "codopant": null, "share": 50}, "added_cations_1e14_per_cm2": {"Nb": 7.26}, "method": "Learned potentials made this structure. NEP89 quenched the two films, and PET-MAD relaxed them, and then, with every mass set to 25 u, melted the middle of the stack at 5000 K, held it at 3200 K for 4.5 ps, cooled it to 1400 K in 9 ps and then to 100 K, and relaxed it. r²SCAN at 500 eV (PAW, Γ point, dipole correction) then relaxed it for up to 12 steps, towards 0.12 eV/Å. Atoms tagged 0 stayed where the potentials put them, and those tagged 2 moved as one body. The undoped stacks' and crystalline oxides' values were calculated beforehand in the DFT code, with the same PAW files. A threshold shift is the vacuum step of a blank, which is the same stack with a layer of HfO₂, less this stack's.", "check_against_measurements": "This method missed its check: for six elements, differences between mean shifts were 0.32 V off, where 0.25 was allowed and predicting no change gives 0.44. That supports a large change's direction, and not its size. The other quantities are unchecked. No measured shift was compared for Nb.", "limits": "There is no silicon channel, gate metal or fixed charge, and the layer was put at the interface by hand. The potentials have no explicit long-range electrostatics. PET-MAD's energies favour large dipoles more than r²SCAN's do, so it probably exaggerates differences between layers. The slab's free faces can set its gap. The melt's height is fixed by an assumed volume for each oxide, which the added thickness mostly repeats.", "note": "This is one small glass. Its step scatters from glass to glass by 0.6 to 1.2 V, depending on the layer, so only the mean of many is a prediction. A state's shares are as the DFT code divides it among the atoms, and another division would give other shares.", "zero_of_the_shifts": "The blank only adds HfO₂ to HfO₂, which should shift nothing, yet its vacuum step lies 0.26 ± 0.05 V from that of the stack with no layer, for an unknown cause. So the zero of these shifts is unsure by about that much, and those from the blank were mostly more negative than the measured ones. This layer's mean shift is negative from the blank and positive from the stack with no layer, so the calculation doesn't show which way it moves a threshold.", "threshold_shift_of_all_cells_V": {"mean": -0.194, "standard_error": 0.054, "cells": 128, "mean_from_the_stack_with_no_layer": 0.071}, "r2SCAN": {"vacuum_step_hafnia_less_silica_eV": -1.448, "slab_gap_eV": 3.255, "highest_filled_state_shares": {"O": 0.95, "Si": 0.0, "Hf": 0.02, "Nb": 0.02}, "lowest_empty_state_shares": {"O": 0.33, "Si": 0.02, "Hf": 0.01, "Nb": 0.64}, "threshold_shift_V": -0.329, "largest_force_left_eV_per_angstrom": 0.098, "dopants": {"Nb": {"effective_coordination_number": 4.85, "oxygen_bond_angstrom": 1.936, "share_of_its_oxygens_on_Si": 0.29, "share_of_its_oxygens_on_Hf": 0.66}}, "Si_O_Si_bridges": 41, "oxygens_on_one_Si": 14, "O_O_bonds": 0}, "structure_from_the_learned_potentials": {"cell_angstrom": [10.5, 10.5, 30.0], "elements": "O O Si O Si Si Si O O O O Si O O O O O O O Si O Si O Si O Si Si O O Si O Si O O O O O Si O O Si O Si Si O O Si O O O O Si Si O O O Si O Si O O O O O O O O Si O Si Si O O O O O Hf O O Hf Hf Hf O O Hf O O O O O Hf O O Hf Hf Hf Hf O O O O O Hf O Hf O O O Hf O O O O O O O Hf Hf Hf Hf Hf O Hf Hf O O O O O O Hf O O Hf O O O Hf O O Hf O O O O O Nb O Nb Nb O O O Nb O O O O Nb O O Nb O O O O O O Nb Nb O O", "tags": "1010111001001001011010101001001001000011101110100000010011100111011000101121211111112112222112121211112112212112222211111121211111112111122111111111111111111111111111111111", "positions_angstrom": [[3.508, 1.312, 9.941], [4.858, 1.587, 7.583], [5.135, 7.084, 9.43], [4.294, 5.002, 6.661], [1.088, 4.22, 10.759], [2.741, 1.638, 11.324], [0.0, 9.347, 17.728], [9.667, 4.363, 6.066], [8.791, 8.791, 8.209], [2.366, 5.196, 10.563], [9.619, 6.216, 7.729], [8.195, 3.984, 6.686], [4.555, 6.486, 10.817], [8.882, 0.385, 5.114], [7.023, 5.058, 6.33], [0.038, 3.912, 9.555], [2.601, 3.229, 5.85], [10.026, 2.118, 15.348], [8.396, 2.629, 10.679], [2.325, 1.642, 5.95], [0.181, 5.12, 11.779], [7.65, 1.052, 5.96], [2.394, 7.537, 12.033], [9.894, 7.629, 8.465], [5.11, 9.523, 12.1], [5.708, 5.776, 6.918], [1.197, 8.036, 6.19], [8.888, 6.734, 12.587], [0.794, 8.129, 7.787], [0.125, 5.529, 6.635], [5.992, 8.422, 9.858], [8.999, 10.402, 8.215], [2.305, 1.253, 7.554], [3.517, 5.231, 12.951], [0.942, 1.291, 5.208], [7.701, 0.554, 7.512], [5.988, 5.991, 8.506], [3.509, 1.893, 8.46], [6.883, 0.418, 10.741], [7.698, 8.82, 11.829], [3.181, 6.146, 11.619], [0.524, 9.231, 5.337], [6.377, 9.401, 11.109], [4.846, 9.682, 13.715], [7.654, 9.02, 17.708], [8.339, 3.732, 8.283], [8.888, 8.332, 12.786], [3.242, 3.494, 8.47], [4.696, 9.592, 7.026], [5.389, 7.23, 6.256], [7.774, 2.646, 5.907], [4.857, 0.524, 6.325], [4.173, 8.086, 6.934], [8.403, 5.19, 10.493], [3.883, 7.493, 8.428], [3.593, 0.827, 5.341], [8.91, 3.846, 9.751], [10.164, 8.054, 16.828], [9.511, 6.122, 11.22], [1.544, 5.079, 7.295], [6.196, 0.616, 5.427], [5.049, 3.026, 14.753], [3.843, 2.232, 12.332], [9.978, 7.222, 10.07], [0.556, 6.672, 5.569], [9.274, 0.371, 9.752], [2.061, 0.186, 11.718], [10.387, 0.167, 5.694], [2.803, 8.039, 6.073], [2.924, 4.26, 7.065], [8.376, 1.046, 10.937], [10.269, 0.291, 7.305], [5.015, 2.672, 21.733], [7.147, 3.202, 20.443], [6.102, 4.435, 23.062], [5.98, 4.59, 18.435], [1.827, 6.182, 24.039], [2.504, 6.047, 22.133], [4.183, 9.708, 18.677], [1.092, 6.403, 20.438], [7.299, 5.174, 16.494], [1.439, 2.533, 20.276], [9.979, 0.239, 17.13], [8.636, 8.197, 22.019], [9.512, 0.933, 23.817], [8.598, 0.644, 22.008], [7.139, 6.078, 20.398], [6.1, 0.935, 23.069], [8.298, 2.683, 24.163], [3.156, 7.933, 24.0], [6.99, 6.188, 22.444], [5.266, 0.598, 14.297], [4.016, 4.337, 20.118], [1.827, 9.679, 24.042], [3.969, 7.993, 22.121], [6.99, 2.684, 22.444], [8.833, 4.51, 19.922], [8.296, 6.177, 24.159], [1.324, 6.812, 18.488], [5.858, 7.521, 18.72], [1.613, 9.585, 18.078], [0.639, 10.238, 14.201], [9.514, 4.434, 23.804], [3.482, 7.352, 20.136], [1.465, 2.825, 16.087], [3.152, 0.931, 23.99], [0.075, 2.675, 23.1], [8.377, 5.746, 18.116], [6.99, 9.685, 22.447], [8.55, 4.482, 22.051], [2.661, 9.722, 22.228], [8.295, 9.679, 24.17], [0.074, 6.181, 23.103], [0.074, 9.679, 23.112], [6.099, 7.935, 23.071], [0.787, 4.428, 24.876], [4.072, 4.419, 22.226], [4.064, 0.838, 22.065], [2.993, 8.022, 18.271], [5.883, 1.567, 15.961], [8.78, 1.887, 17.209], [7.859, 0.561, 15.436], [9.512, 7.933, 23.812], [5.332, 2.771, 19.512], [3.154, 4.435, 23.988], [0.893, 8.234, 21.096], [0.51, 0.877, 20.624], [5.02, 9.614, 21.672], [1.863, 2.789, 14.056], [5.807, 0.853, 20.048], [8.103, 7.586, 19.183], [5.037, 6.181, 21.615], [0.786, 0.933, 24.886], [2.994, 0.825, 18.023], [3.323, 1.538, 20.074], [7.361, 3.129, 16.258], [3.762, 5.947, 17.979], [1.826, 2.68, 24.037], [0.786, 7.928, 24.884], [1.621, 2.302, 18.274], [10.092, 9.698, 21.029], [0.464, 4.325, 20.429], [5.722, 10.038, 16.654], [2.507, 2.81, 22.125], [5.791, 8.561, 14.423], [7.201, 9.197, 20.229], [9.508, 0.586, 14.316], [7.304, 7.191, 16.014], [6.159, 10.048, 18.731], [0.112, 6.096, 16.506], [0.584, 4.399, 17.087], [8.966, 0.88, 12.501], [3.244, 9.359, 13.879], [1.716, 9.21, 12.781], [1.569, 6.336, 15.443], [2.608, 1.211, 16.165], [7.125, 1.142, 17.979], [9.72, 9.047, 19.159], [3.557, 3.464, 13.794], [9.12, 5.471, 15.568], [1.558, 2.734, 11.196], [3.65, 5.992, 16.119], [4.698, 1.982, 17.677], [10.393, 8.755, 12.327], [8.666, 9.032, 14.258], [9.604, 6.463, 20.128], [5.383, 5.597, 15.713], [3.498, 7.865, 16.347], [5.18, 5.97, 19.501], [7.132, 8.941, 15.748], [9.272, 2.996, 18.71], [2.98, 4.178, 15.762]]}, "structure_after_r2SCAN": {"cell_angstrom": [10.5, 10.5, 30.0], "elements": "O O Si O Si Si Si O O O O Si O O O O O O O Si O Si O Si O Si Si O O Si O Si O O O O O Si O O Si O Si Si O O Si O O O O Si Si O O O Si O Si O O O O O O O O Si O Si Si O O O O O Hf O O Hf Hf Hf O O Hf O O O O O Hf O O Hf Hf Hf Hf O O O O O Hf O Hf O O O Hf O O O O O O O Hf Hf Hf Hf Hf O Hf Hf O O O O O O Hf O O Hf O O O Hf O O Hf O O O O O Nb O Nb Nb O O O Nb O O O O Nb O O Nb O O O O O O Nb Nb O O", "tags": "1010111001001001011010101001001001000011101110100000010011100111011000101121211111112112222112121211112112212112222211111121211111112111122111111111111111111111111111111111", "positions_angstrom": [[3.543, 1.284, 9.92], [4.858, 1.587, 7.583], [5.155, 7.106, 9.406], [4.294, 5.002, 6.661], [1.122, 4.245, 10.73], [2.774, 1.649, 11.288], [0.056, 9.316, 17.481], [9.667, 4.363, 6.066], [8.791, 8.791, 8.209], [2.395, 5.233, 10.556], [9.619, 6.216, 7.729], [8.195, 3.984, 6.686], [4.592, 6.541, 10.808], [8.882, 0.385, 5.114], [7.023, 5.058, 6.33], [0.064, 3.953, 9.526], [2.601, 3.229, 5.85], [10.084, 2.139, 15.216], [8.439, 2.658, 10.669], [2.325, 1.642, 5.95], [0.204, 5.114, 11.766], [7.65, 1.052, 5.96], [2.417, 7.561, 12.017], [9.894, 7.629, 8.465], [5.134, 9.507, 11.956], [5.708, 5.776, 6.918], [1.197, 8.036, 6.19], [8.938, 6.781, 12.542], [0.794, 8.129, 7.787], [0.125, 5.529, 6.635], [6.035, 8.447, 9.744], [8.999, 10.402, 8.215], [2.305, 1.253, 7.554], [3.597, 5.297, 12.933], [0.942, 1.291, 5.208], [7.701, 0.554, 7.512], [5.988, 5.991, 8.506], [3.509, 1.893, 8.46], [6.905, 0.463, 10.68], [7.748, 8.839, 11.686], [3.216, 6.193, 11.598], [0.524, 9.231, 5.337], [6.418, 9.43, 10.988], [4.915, 9.678, 13.568], [7.694, 9.005, 17.515], [8.339, 3.732, 8.283], [8.94, 8.384, 12.654], [3.242, 3.494, 8.47], [4.696, 9.592, 7.026], [5.389, 7.23, 6.256], [7.774, 2.646, 5.907], [4.857, 0.524, 6.325], [4.173, 8.086, 6.934], [8.424, 5.214, 10.475], [3.883, 7.493, 8.428], [3.593, 0.827, 5.341], [8.937, 3.872, 9.737], [10.214, 8.036, 16.57], [9.549, 6.124, 11.199], [1.544, 5.079, 7.295], [6.196, 0.616, 5.427], [5.12, 3.005, 14.635], [3.898, 2.226, 12.278], [10.019, 7.223, 10.056], [0.556, 6.672, 5.569], [9.305, 0.384, 9.736], [2.071, 0.226, 11.695], [10.387, 0.167, 5.694], [2.803, 8.039, 6.073], [2.924, 4.26, 7.065], [8.403, 1.073, 10.905], [10.269, 0.291, 7.305], [5.051, 2.624, 21.496], [7.201, 3.157, 20.214], [6.14, 4.381, 22.818], [6.032, 4.552, 18.212], [1.866, 6.127, 23.795], [2.552, 6.0, 21.895], [4.223, 9.681, 18.467], [1.173, 6.367, 20.178], [7.385, 5.156, 16.249], [1.467, 2.489, 20.05], [10.01, 0.199, 16.876], [8.684, 8.133, 21.773], [9.551, 0.878, 23.573], [8.642, 0.586, 21.764], [7.192, 6.04, 20.156], [6.139, 0.88, 22.825], [8.337, 2.628, 23.919], [3.195, 7.879, 23.756], [7.028, 6.133, 22.2], [5.459, 0.568, 14.106], [4.064, 4.299, 19.873], [1.866, 9.624, 23.798], [4.002, 7.933, 21.887], [7.029, 2.629, 22.2], [8.902, 4.492, 19.71], [8.335, 6.122, 23.915], [1.382, 6.801, 18.219], [5.88, 7.515, 18.519], [1.669, 9.559, 17.81], [0.696, 10.187, 14.186], [9.552, 4.379, 23.56], [3.493, 7.296, 19.9], [1.523, 2.846, 15.928], [3.191, 0.876, 23.746], [0.114, 2.62, 22.856], [8.422, 5.71, 17.884], [7.029, 9.63, 22.203], [8.593, 4.446, 21.809], [2.696, 9.67, 21.99], [8.334, 9.624, 23.926], [0.113, 6.126, 22.859], [0.113, 9.624, 22.868], [6.138, 7.88, 22.827], [0.826, 4.374, 24.633], [4.109, 4.367, 21.986], [4.109, 0.777, 21.812], [3.06, 7.996, 18.029], [5.962, 1.567, 15.788], [8.834, 1.869, 17.074], [7.919, 0.568, 15.312], [9.551, 7.879, 23.568], [5.384, 2.723, 19.293], [3.193, 4.38, 23.745], [0.939, 8.173, 20.872], [0.556, 0.824, 20.404], [5.056, 9.543, 21.431], [1.89, 2.891, 13.902], [5.843, 0.808, 19.887], [8.168, 7.551, 18.962], [5.084, 6.134, 21.367], [0.825, 0.879, 24.642], [3.021, 0.792, 17.794], [3.348, 1.502, 19.838], [7.458, 3.105, 16.105], [3.845, 5.942, 17.724], [1.864, 2.625, 23.793], [0.824, 7.873, 24.64], [1.636, 2.253, 18.048], [10.137, 9.643, 20.798], [0.53, 4.308, 20.222], [5.762, 10.029, 16.483], [2.539, 2.768, 21.883], [5.813, 8.509, 14.259], [7.265, 9.16, 20.013], [9.564, 0.578, 14.254], [7.384, 7.186, 15.831], [6.188, 10.021, 18.537], [0.186, 6.089, 16.284], [0.644, 4.414, 16.923], [9.012, 0.887, 12.449], [3.314, 9.443, 13.796], [1.748, 9.249, 12.762], [1.637, 6.314, 15.213], [2.702, 1.236, 15.94], [7.176, 1.129, 17.837], [9.791, 9.012, 18.915], [3.626, 3.494, 13.697], [9.194, 5.434, 15.341], [1.611, 2.757, 11.126], [3.745, 6.004, 15.853], [4.76, 1.925, 17.491], [10.434, 8.829, 12.211], [8.695, 9.054, 14.129], [9.674, 6.433, 19.874], [5.469, 5.581, 15.442], [3.579, 7.866, 16.114], [5.227, 5.93, 19.262], [7.16, 8.928, 15.564], [9.382, 2.928, 18.579], [3.077, 4.166, 15.644]]}, "run_times": ["melt and quench of 2 cells with the learned potential PET-MAD, 64 runs (172 atoms): 2,460 to 5,323 s each on 4 vCPUs (AMD EPYC, Intel Xeon).", "r²SCAN relaxation, 128 runs (172 atoms): 103 to 619 s each on 16 vCPUs (AMD EPYC, Intel Xeon).", "HSE06 single point, 4 runs (172 atoms): 422 to 573 s each on 16 vCPUs (AMD EPYC)."]}